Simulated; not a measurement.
{"formula": "Y3CoRh", "space_group": "P2_1/m", "property": "altermagnetism and spin splitting", "method": {"name": "r²SCAN", "program": "dft", "known_error": "Its classing of a given order agreed with a second analysis for all 137 antiferromagnets in our tests, so it is as sure as the calculated order and structure."}, "notes": ["The remaining notes are on the crystal's structure and ground state.", "r²SCAN puts the magnetic metals Cr, Fe and Co too low in energy beside many of their compounds, so one that has been made can seem unstable, most of all where that element is among its competing phases.", "r²SCAN can give a metal moments that are too large, or that the real one lacks, and can choose the wrong order."], "structure": {"cell": {"a": 7.602, "b": 3.927, "c": 8.291, "beta": 110.38}, "sites": [["Y", "2e", 0.0994, 0.25, 0.2328], ["Y", "2e", 0.3065, 0.25, 0.9244], ["Y", "2e", 0.6354, 0.25, 0.3998], ["Co", "2e", 0.0413, 0.25, 0.5628], ["Rh", "2e", 0.6368, 0.25, 0.811]], "relaxed_in": "r²SCAN", "starting_structure": "a calculated one from the Alexandria database"}, "values": {"is_altermagnet": false, "largest_spin_moment_within_a_sphere_μB": 1.36}, "ground_state": {"method": "r²SCAN", "program": "dft", "energy_above_hull_meV_per_atom": 40, "magnetic_order": "antiferromagnetic"}, "notes_on_the_results": {"notes": ["In the calculated order, spins are parallel out to 7.66 Å, and opposed in all of the Co–Co pairs at 7.74 Å and in none at 7.85 Å. The real crystal's pattern can be another.", "It isn't an altermagnet, since a translation takes one spin's atoms to the other's, which makes the two spins' bands the same at every k-point. None of the orders that were searched is one."]}}